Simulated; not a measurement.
{"material": "amorphous Ga₂O₃", "defect": "B in place of Ga", "method": "These results are calculated by density functional theory, in the hybrid HSE06 unless a key names another functional. The film is modelled by 6 periodic cells, with no surface, which were chosen from 8 for a low energy and a wide gap. First the learned potential PET-MAD-S 1.6 quenched them from the melt at about 50 K/ps, with springs to keep hot anions from pairing. r²SCAN then aged each by keeping whichever of over 100 local disturbances lowered it, and r²SCAN+rVV10 relaxed it to zero stress. Plain r²SCAN then relaxed its atoms once more. Each site is a random Ga atom of a cell. The film only relaxes about the defect, and isn't melted or annealed with it, so an impurity that was there during growth may be bonded otherwise. Our plane-wave PAW DFT code relaxed each charge at fixed volume and spin, first in r²SCAN (500 eV) from distorted starts and from the neighbouring charges' structures, and then in HSE06 (450 eV) from the best of those, at the k-point (¼, ¼, ¼), with Γ too for the band edges. Spin–orbit coupling and zero-point motion are left out. Charged cells have Kumagai and Oba's correction, and vertical levels that of Gake et al., both in our own code, with the film's dielectric constants from perturbation theory in r²SCAN, at Γ in one to three of its cells.", "known_error": "In our tests, mostly on vacancies, H and main-group guests in oxides and nitrides, a site's thermodynamic level in HSE06 moved by 0.05 eV in VASP at the same structures (root mean square), by 0.2 in a cell four times as large, and by 0.2 with 60% more starts, which moved a mean of six sites by 0.1. Most hardly moved, and a few by 1 eV or more. Those starts moved HSE06's vertical levels by 0.4 eV, and formation energies in both HSE06 and r²SCAN by 0.2, apart from two sites in Si₃N₄. Where we compared them, HSE06's gaps of such cells lay from about 1.5 eV under measured ones (SiO₂ and AlN) to about 1 over (Nb₂O₅), so whether a level near an edge is in a real film's gap isn't settled.", "check_against_measurements": "In HSE06, eleven vertical levels in amorphous oxides were 0.9 eV from measured absorption, photoemission and detrapping energies (root mean square), which misses our bar of 0.6, though an absorption also has the attraction that these leave out. The error in a change was 1.2 eV, against 2.1 for predicting none. HSE06's thermodynamic levels in two silicate glasses failed against redox potentials in melts: under 80% of pairs were in order, and changes were worse than predicting none. A melt compensates each charge and these cells don't, and the errors follow the defect's charge, by about 1 eV for each unit.", "definitions": "A level is the Fermi level at which two relaxed charges are equal in energy, whatever barrier lies between them. A vertical level keeps the atoms of its first charge, and has no attraction between electron and hole. Each method's edges are its own highest filled and lowest empty levels of the same cell with nothing added. They can be tail states, and they and the film's own traps can lie on the miscoordinated atoms that a fast quench leaves. U is the level at which a charge gains an electron less that at which it loses one. It is given only at sites where every carrier is on or beside the defect, and the spin on the B changes in both steps with no bond between anions made or broken, so its mean needn't be the difference of the mean levels. A carrier counts as spread if under about half of it lies in a sphere of 15 atoms' volume. So small a cell can't hold a shallow, hydrogen-like state. A state with no unpaired electron is spin-restricted. Each method has its own state of each charge, which is the lowest that it found, except that one with a spread carrier has to be 0.7 eV lower to count, and one with a carrier trapped elsewhere 0.5 eV. Charges that weren't tried can be lower, as the film itself can trap further carriers. A bond is any contact within 0.45 Å of the covalent radii's sum that no third atom bridges at over 80°. Formation energies have the Fermi level at the method's own valence edge, and exchange atoms with α-rhombohedral B and α-Ga. They leave out what the glass itself gained, where undoing the defect shows a gain. If the B held all the change, its formal valence would be the charge plus 3. An atom's spin or share is that in its Voronoi cell.", "charges_tried": ["+1", "0", "−1"], "site": "1 of 6", "place_angstrom": [9.3, 7.79, 1.32], "bonds_of_the_Ga_that_was_there_in_r2scan": "O at 1.80, O at 1.83, O at 1.84, O at 1.84 Å", "the_host_cells_atoms_by_number_of_bonds_in_r2scan": {"Ga": {"4": 16, "5": 20, "6": 6}, "O": {"2": 1, "3": 50, "4": 12}}, "structure_before_relaxing_made_from_the_r2scan_host": {"lattice_angstrom": [[11.111, 0.098, 0.059], [0.102, 10.433, 0.263], [0.052, 0.265, 10.515]], "positions_angstrom": {"Ga1": [1.2, 8.9, 10.68], "Ga2": [6.72, 6.31, 1.29], "Ga3": [4.69, 10.46, 4.02], "Ga4": [2.4, 1.36, 5.32], "Ga5": [0.75, 6.71, 3.29], "Ga6": [3.93, 7.1, 3.35], "Ga7": [7.64, 6.76, 4.57], "Ga8": [7.87, 10.58, 6.47], "Ga9": [4.87, 10.24, 7.3], "Ga10": [8.64, 5.41, 9.49], "Ga11": [9.61, 8.95, 4.11], "Ga12": [8.02, 1.93, 9.23], "Ga13": [0.39, 2.63, 6.72], "Ga14": [7.77, 4.08, 3.4], "Ga15": [0.97, 6.97, 7.98], "Ga16": [3.79, 9.96, 0.9], "Ga17": [10.51, 0.43, 1.22], "Ga18": [8.23, 3.24, 6.55], "Ga19": [3.12, 8.26, 6.11], "Ga20": [4.16, 3.68, 3.56], "Ga21": [2.59, 4.76, 1.36], "Ga22": [6.22, 7.37, 7.66], "Ga23": [4.3, 7.14, -0.04], "Ga24": [2.93, 4.66, 9.01], "Ga25": [0.08, 9.61, 6.34], "Ga26": [8.02, 1.29, 3.11], "Ga27": [6.53, 9.09, 2.54], "Ga28": [5.93, 2.19, 5.08], "Ga29": [11.17, 5.56, 0.23], "Ga30": [2.01, 1.66, 2.13], "Ga31": [10.14, 5.52, 5.84], "Ga32": [9.03, 7.78, 7.33], "Ga33": [10.0, 10.26, 9.36], "Ga34": [2.04, 0.91, 8.44], "Ga35": [4.84, 1.81, 9.4], "Ga36": [6.63, 9.51, 9.96], "Ga37": [2.34, 5.07, 5.67], "Ga38": [6.11, 4.3, 9.17], "Ga39": [0.19, 2.93, 9.98], "Ga40": [1.76, 9.59, 3.54], "Ga41": [5.45, 4.99, 6.27], "O42": [0.67, 5.65, 4.84], "O43": [8.42, 4.74, 5.06], "O44": [9.87, 1.63, 9.94], "O45": [1.35, 1.06, 3.73], "O46": [4.57, 8.45, 7.22], "O47": [9.44, 6.3, 0.33], "O48": [6.98, 5.29, 10.53], "O49": [6.32, 3.35, 6.48], "O50": [10.19, 9.11, 7.94], "O51": [9.38, 10.47, 2.79], "O52": [3.31, 0.21, 2.27], "O53": [7.96, 6.62, 8.27], "O54": [5.05, 6.97, 1.65], "O55": [0.92, 10.22, 9.39], "O56": [5.86, 0.36, 5.68], "O57": [6.41, 2.52, 10.02], "O58": [6.35, 0.44, 2.95], "O59": [6.27, 6.57, 5.77], "O60": [1.62, 4.32, 10.32], "O61": [8.36, 1.51, 7.41], "O62": [7.78, 8.47, 3.81], "O63": [10.22, 7.58, 2.89], "O64": [8.16, 10.44, 9.82], "O65": [10.25, 4.5, 9.85], "O66": [0.38, 8.89, 4.62], "O67": [3.64, 5.74, 10.38], "O68": [8.52, 2.85, 2.34], "O69": [0.92, 5.52, 1.83], "O70": [4.03, 4.3, 5.38], "O71": [4.33, 3.49, 8.84], "O72": [3.28, 6.74, 5.17], "O73": [3.1, 8.75, 10.64], "O74": [2.18, 5.53, 7.55], "O75": [7.44, 8.9, 7.27], "O76": [5.54, 0.32, 8.58], "O77": [3.28, 0.93, 7.07], "O78": [2.23, 7.81, 2.95], "O79": [1.09, 9.78, 1.73], "O80": [7.93, 3.86, 8.5], "O81": [5.6, 9.77, 0.94], "O82": [10.49, 6.39, 7.51], "O83": [9.42, 10.05, 5.62], "O84": [0.97, 7.19, 9.83], "O85": [3.13, 3.08, 2.04], "O86": [3.21, 1.14, 9.99], "O87": [0.48, 1.89, 1.13], "O88": [9.24, 7.21, 5.5], "O89": [3.11, 9.82, 5.07], "O90": [5.81, 7.92, 9.49], "O91": [5.99, 3.47, 3.66], "O92": [4.11, 1.82, 4.41], "O93": [7.49, 8.07, 1.14], "O94": [7.46, 5.83, 2.9], "O95": [3.5, 5.32, 2.93], "O96": [1.15, 2.55, 8.43], "O97": [0.75, 0.82, 6.42], "O98": [10.28, 9.09, 0.47], "O99": [5.37, 5.64, 8.01], "O100": [1.76, 3.19, 5.65], "O101": [7.83, 1.84, 4.92], "O102": [1.56, 8.43, 7.06], "O103": [5.03, 8.63, 3.61], "O104": [10.06, 3.75, 6.6], "B105": [9.3, 7.79, 1.32]}}, "gap_in_hse06_ev": 3.86, "gap_in_r2scan_ev": 2.68, "levels": [{"charges": "+1/0", "above_valence_edge_in_hse06_ev": 0.74, "below_conduction_edge_in_hse06_ev": 3.12, "above_valence_edge_in_r2scan_ev": -0.01, "notes_on_hse06": ["Here the spin changes on the atoms beside the B, and hardly on the B itself."]}, {"charges": "0/−1", "above_valence_edge_in_hse06_ev": null, "below_conduction_edge_in_hse06_ev": null, "notes_on_hse06": ["Here there is no value, as a carrier is spread over the cell at charge −1."]}], "vertical_levels": [{"from_charge": "+1", "to_charge": "0", "above_valence_edge_in_hse06_ev": 2.64, "below_conduction_edge_in_hse06_ev": 1.22}], "states_in_hse06": [{"charge": "+1", "unpaired_electrons": 1, "carriers": "on or beside the defect", "lowest_of_the_charges_tried_at_fermi_levels": "below 0.74 eV", "formation_energy_in_r2scan_ev": -1.06, "correction_included_in_hse06_ev": -0.02, "bonds_of_the_added_B": "O at 1.36, O at 1.36, O at 1.38 Å", "atoms_with_most_spin": [{"atom": "O63", "spin": 0.76, "from_the_added_atom_angstrom": 2.7, "bonds": "Ga at 1.86, Ga at 1.92 Å"}, {"atom": "O66", "spin": 0.22, "from_the_added_atom_angstrom": 4.7, "bonds": "Ga at 1.90, Ga at 1.95, Ga at 2.02 Å"}], "other_minima": [{"uncorrected_energy_over_this_in_hse06_ev": 0.27, "unpaired_electrons": 1}, {"uncorrected_energy_over_this_in_hse06_ev": 0.31, "unpaired_electrons": 1, "carriers": "some trapped elsewhere in the film"}], "unpaired_electrons_tried_in_either_method": [1], "starts": {"HSE06": 4, "r²SCAN": 9}, "largest_force_ev_per_angstrom": 0.026, "relaxed_positions_of_atoms_that_moved_over_0.15_angstrom": {"Ga2": [7.07, 6.33, 1.23], "Ga5": [0.86, 6.67, 3.4], "Ga11": [9.48, 9.04, 3.94], "Ga17": [10.47, 0.65, 1.28], "Ga23": [4.46, 7.21, 0.1], "Ga24": [3.02, 4.79, 9.06], "Ga26": [7.87, 1.26, 3.04], "Ga27": [6.37, 8.96, 2.5], "O47": [9.5, 6.45, 0.5], "O54": [5.47, 7.17, 1.67], "O62": [7.74, 8.37, 3.6], "O63": [10.4, 7.65, 2.99], "O65": [10.27, 4.59, 10.0], "O66": [0.3, 8.89, 4.49], "O67": [3.75, 5.83, 10.46], "O79": [0.89, 9.77, 1.69], "O93": [7.85, 8.03, 0.76], "O94": [7.62, 5.77, 2.89], "O95": [3.73, 5.44, 2.83], "O98": [10.14, 8.75, 0.33], "B105": [9.2, 7.78, 0.55]}}, {"charge": "0", "unpaired_electrons": 0, "lowest_of_the_charges_tried_at_fermi_levels": "above 0.74 eV", "formation_energy_in_r2scan_ev": -1.07, "bonds_of_the_added_B": "O at 1.46, O at 1.48, O at 1.48, O at 1.54 Å", "other_minima": [{"uncorrected_energy_over_this_in_hse06_ev": 0.27, "unpaired_electrons": 0}], "unpaired_electrons_tried_in_either_method": [0], "starts": {"HSE06": 2, "r²SCAN": 8}, "largest_force_ev_per_angstrom": 0.034, "relaxed_positions_of_atoms_that_moved_over_0.15_angstrom": {"Ga2": [7.34, 6.37, 1.23], "Ga5": [0.59, 6.86, 3.34], "Ga6": [3.81, 7.18, 3.5], "Ga10": [8.73, 5.36, 9.29], "Ga11": [9.51, 9.04, 3.93], "Ga23": [4.57, 7.17, 0.14], "Ga24": [3.03, 4.8, 9.08], "Ga26": [7.88, 1.27, 3.0], "Ga27": [6.51, 8.9, 2.42], "Ga29": [11.13, 5.7, 0.38], "Ga33": [10.06, 10.09, 9.47], "Ga36": [6.67, 9.58, 9.8], "O43": [8.43, 4.56, 5.14], "O47": [9.48, 6.52, 0.63], "O48": [7.21, 5.31, 10.48], "O54": [5.66, 7.12, 1.61], "O58": [6.28, 0.35, 2.84], "O63": [10.1, 7.72, 2.65], "O65": [10.27, 4.62, 9.99], "O67": [3.74, 5.85, 10.47], "O73": [3.2, 8.68, 10.83], "O85": [3.07, 3.23, 2.17], "O93": [8.02, 8.16, 1.25], "O94": [7.66, 5.8, 2.97], "O95": [3.76, 5.49, 2.79], "O98": [10.28, 8.83, 0.53], "B105": [9.46, 7.84, 1.26]}}, {"charge": "−1", "unpaired_electrons": 1, "carriers": "some spread over the cell", "bonds_of_the_added_B": "O at 1.46, O at 1.47, O at 1.48, O at 1.54 Å", "atoms_with_most_spin": [{"atom": "Ga24", "spin": 0.02, "from_the_added_atom_angstrom": 6.2, "bonds": "O at 1.84, O at 1.86, O at 1.89, O at 1.89 Å"}], "other_minima": [{"uncorrected_energy_over_this_in_hse06_ev": 0.3, "unpaired_electrons": 1}], "unpaired_electrons_tried_in_either_method": [1], "starts": {"HSE06": 3, "r²SCAN": 11}, "largest_force_ev_per_angstrom": 0.027, "relaxed_positions_of_atoms_that_moved_over_0.15_angstrom": {"Ga2": [7.35, 6.37, 1.23], "Ga5": [0.59, 6.85, 3.34], "Ga6": [3.81, 7.17, 3.5], "Ga10": [8.73, 5.36, 9.28], "Ga11": [9.51, 9.04, 3.94], "Ga17": [10.51, 0.59, 1.25], "Ga23": [4.57, 7.17, 0.14], "Ga24": [3.03, 4.79, 9.07], "Ga26": [7.88, 1.28, 3.01], "Ga27": [6.51, 8.9, 2.42], "Ga29": [11.13, 5.7, 0.38], "Ga33": [10.07, 10.09, 9.47], "Ga36": [6.68, 9.57, 9.8], "O43": [8.42, 4.57, 5.14], "O47": [9.48, 6.52, 0.64], "O48": [7.22, 5.31, 10.48], "O54": [5.67, 7.12, 1.61], "O58": [6.29, 0.36, 2.84], "O63": [10.1, 7.72, 2.66], "O65": [10.26, 4.62, 9.99], "O67": [3.76, 5.84, 10.47], "O73": [3.2, 8.67, 10.83], "O85": [3.08, 3.22, 2.16], "O93": [8.03, 8.17, 1.25], "O94": [7.67, 5.8, 2.97], "O95": [3.76, 5.49, 2.79], "O98": [10.28, 8.82, 0.53], "B105": [9.47, 7.84, 1.26]}}]}